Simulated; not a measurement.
{"formula": "HfNiSn", "space_group": "F-43m", "property": "relaxed structure and ground state", "method": {"name": "PBE0", "program": "dft", "in_general": "The crystal is relaxed with density functional theory in a plane-wave PAW code, using PBE0, a hybrid functional with a quarter of exact exchange, with spin. DFT starts from a learned potential's guess (PET-MAD or PET-OMat) where that lies near the starting structure, and from the starting structure too where the guess goes far. A few collinear magnetic orders are tried wherever a moment survives, and the relaxation keeps the starting symmetry unless such an order lowers it. All this is at 0 K, for perfectly ordered crystals, without zero-point energy, spin–orbit coupling, a Hubbard U or long-range dispersion forces. Here r²SCAN relaxes each crystal first and searches its magnetic orders. PBE0 then relaxes it again on a coarser k-mesh, and its energy is corrected to the usual mesh by the change that r²SCAN shows between the two. In HSE06, where we tested it, that leaves an error of about 2 meV per atom in an insulator, and up to 20 in a metal. Where both functionals give a crystal no moments and a gap of over 0.15 eV, and r²SCAN shows that the coarser mesh displaces its structure, that is corrected in the same way.", "caveats": ["Elemental Ni's magnetic order and energy are in doubt, since its d orbitals have several states. In our tests in HSE06, a ferromagnet of lower symmetry lay 0.05 eV per atom below the cubic one that was compared."]}, "notes": ["Elemental Ni's magnetic order and energy are in doubt, since its d orbitals have several states. In our tests in HSE06, a ferromagnet of lower symmetry lay 0.05 eV per atom below the cubic one that was compared."], "values": {"volume_Å3_per_atom": 18.66, "density_g_per_cm3": 10.56, "formation_energy_eV_per_atom": -0.736, "band_gap_eV": 1.08, "least_direct_gap_eV": 2.13, "magnetic_order": "none"}, "structure": {"cell": {"a": 6.072}, "sites": [["Hf", "4a", 0, 0, 0], ["Ni", "4c", 0.25, 0.25, 0.25], ["Sn", "4b", 0.5, 0.5, 0.5]], "relaxed_in": "PBE0", "starting_structure": "a calculated one from the Materials Project", "before_relaxation": {"space_group": "F-43m", "cell": {"a": 6.069}, "sites": [["Hf", "4a", 0, 0, 0], ["Ni", "4c", 0.25, 0.25, 0.25], ["Sn", "4b", 0.5, 0.5, 0.5]]}}, "notes_on_the_results": {"notes": ["Relaxed HfNiSn: space group F-43m, 3 atoms in the primitive cell, 18.66 Å³ per atom, 10.56 g/cm³", "Neighbours: Hf has 4 Ni at 2.63 Å and 6 Sn at 3.04 Å. Ni has 4 Sn at 2.63 Å and 4 Hf at 2.63 Å. Sn has 4 Ni at 2.63 Å and 6 Hf at 3.04 Å.", "Formation energy: −0.736 eV per atom, from hcp Hf (space group P6_3/mmc), fcc Ni (space group Fm-3m, antiferromagnetic in the lowest state that our search found in PBE0, unlike the real metal) and grey Sn (space group Fd-3m).", "Magnetism: no moments. No lower state with moments came from a search in r²SCAN, or from a start with high spins in PBE0.", "r²SCAN had relaxed the crystal to 18.70 Å³ per atom.", "Band gap (PBE0): 1.08 eV, indirect, from Γ to X. The least direct gap is 2.13 eV, at X. On this structure r²SCAN's gap is 0.51 eV, and its least direct gap is 1.41 eV."]}, "run_times": {"this_calculation": ["r²SCAN single point, 5 runs (3 atoms): from 3 s (5×5×5 k-mesh) to 5 s (864 k-points) on 4 vCPUs (AMD EPYC), summing to 20 s.", "r²SCAN relaxation (3 atoms, 7×7×7 k-mesh, 4 steps): 4 s on 4 vCPUs (AMD EPYC).", "PBE0 single point, 3 runs (3 atoms): from 6 s (5×5×5 k-mesh) to 16 s (7×7×7 k-mesh) on 16 vCPUs, summing to 33 s.", "PBE0 single point (3 atoms, 5×5×5 k-mesh, spin-polarised): 25 s on 16 vCPUs (Intel Xeon).", "PBE0 relaxation (3 atoms, 5×5×5 k-mesh, 4 steps): 16 s on 16 vCPUs (Intel Xeon).", "r²SCAN single point with band energies, 2 runs (3 atoms, 7×7×7 k-mesh): 5 s (bands at 83 k-points) and 5 s (bands at 6 k-points) on 4 vCPUs (AMD EPYC).", "PBE0 single point with band energies (3 atoms, 7×7×7 k-mesh, bands at 2 k-points): 29 s on 16 vCPUs (Intel Xeon).", "Together these used 30 vCPU-minutes."]}}